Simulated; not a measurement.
{"formula": "V2OF7", "space_group": "Cm", "property": "relaxed structure and formation energy", "method": {"name": "r²SCAN+U+rVV10 (U = 1 eV on V)", "program": "dft", "known_error": "On oxides and halides with a U in our tests, it missed measured formation enthalpies by 0.03 eV per atom and volumes by 2% on average; but in 131 F-rich crystals, r²SCAN+rVV10, mostly without a U, made every volume smaller than the measured one, by 6% on average. Its competing phases and elements may have used any of our builds. Put on one zero, their energies agreed within 0.13 meV per atom in nine of ten, but about one magnetic run in fifty ended in another state."}, "notes": ["The energies of the metals with a U, and of O₂, F₂ and Cl₂, each have a shift that is fitted to measured formation enthalpies.", "In our tests on fluorides of Cr and Co, the method favoured the metal's higher valence by about 0.2 eV per metal atom, which bears on the energy above the hull.", "A label such as V1 counts that element's sites, in the structure's order.", "The formation energy is relative to V's fitted energy, O₂'s fitted energy and F₂'s fitted energy.", "In our tests on five chlorides and bromides, the gap in r²SCAN with a U was up to 1.5 eV too narrow. We have tested no fluoride, whose gap may be several eV too narrow.", "r²SCAN+U+rVV10 can choose the wrong magnetic order, or give one to a crystal that really has none.", "A U can give moments to a compound with one d electron that really has none, as it does the metal SrVO₃, and VO₂, whose ions really pair."], "caution": "Some of these results are doubtful; see the notes after them.", "values": {"formation_energy_eV_per_atom": -2.767, "energy_above_hull_meV_per_atom": 74, "band_gap_eV": 1.63, "gap_is_direct": false, "least_direct_gap_eV": 1.74, "density_g_per_cm3": 2.95, "volume_Å3_per_atom": 14.11, "magnetic_order": "ferromagnetic", "kind_of_order_is_decided_in_this_method": false, "net_moment_μB_per_formula_unit": 1.0, "dimensions_of_bonding": 1, "is_polar": true, "nearest_neighbours_Å": {"V–O": 1.56, "V–F": 1.71}, "neighbours": {"V1": "5 F at 1.71 to 1.95 Å", "V2": "1 O at 1.56 Å and 4 F (2 at 1.73, 1 at 1.92 and 1 at 1.93 Å)", "O": "1 V at 1.56 Å", "F1 and F3": "2 V at 1.92 to 1.95 Å (116 to 126° apart)", "F2, F4 and F5": "1 V at 1.71 to 1.75 Å"}, "shortest_distances_of_other_pairs_Å": {"V–V": 3.29}, "lowest_mixture_of_other_formulas": [{"formula": "VF4", "space_group": "P2_1/c", "share_of_atoms": 0.5, "formation_energy_eV_per_atom": -2.982}, {"formula": "VOF3", "space_group": "P2_1/c", "share_of_atoms": 0.5, "formation_energy_eV_per_atom": -2.7, "structure_is_from": "our own calculations"}], "energy_above_that_mixture_meV_per_atom": 74}, "structure": {"cell": {"a": 9.655, "b": 5.97, "c": 6.713, "beta": 133.16}, "sites": [["V", "2a", 0, 0, 0], ["V", "2a", 0.0295, 0, 0.5396], ["O", "2a", 0.2203, 0, 0.8459], ["F", "2a", 0.1388, 0, 0.3848], ["F", "2a", 0.7896, 0, 0.9306], ["F", "2a", 0.8692, 0, 0.6156], ["F", "4b", 0.0725, 0.269, 0.0251], ["F", "4b", 0.4554, 0.2282, 0.4212]], "relaxed_in": "r²SCAN+U+rVV10 (U = 1 eV on V)", "before_relaxation": {"source": "a calculated one from the Alexandria database", "space_group": "Cm", "cell": {"a": 10.215, "b": 6.357, "c": 7.172, "beta": 132.05}, "sites": [["V", "2a", 0, 0, 0], ["V", "2a", 0.0309, 0, 0.5389], ["O", "2a", 0.2231, 0, 0.813], ["F", "2a", 0.1079, 0, 0.3516], ["F", "2a", 0.786, 0, 0.8975], ["F", "2a", 0.8999, 0, 0.6494], ["F", "4b", 0.0798, 0.2551, 0.0364], ["F", "4b", 0.4539, 0.2408, 0.428]]}}, "notes_on_the_results": {"notes": ["DFT reaches this structure both by itself and after a learned potential has taken the relaxation's first steps. No distortion of lower symmetry was looked for, except any that an order of spins or orbitals brings, so the crystal may be unstable against one.", "The hull is built from a list of measured and predicted phases of these elements, in the same method. Most of those were relaxed by a learned potential and then loosely by DFT, which in a few left the potential's cell as it was. Where a further search of such a phase's structure and magnetic order ended lower and lowers the hull, that result counts.", "Another state ties with parallel spins, which are shown by convention.", "The lowest orders that were compared lie within 1 meV per magnetic atom of each other, so in this method the crystal would order only below about 10 K, if at all, unless other pairs of spins couple more strongly.", "Through its 5 F, V1 shares corners with 2 V (V–F–V 116 to 126°). Through its 1 O and 4 F, V2 shares corners with 2 V (V–F–V 116 to 126°).", "The strongest bonds, judged by their lengths, form chains, and the shortest contact between those is F–F at 2.71 Å.", "Another structure of this formula, one from the Materials Project in space group Pc, lies 47 meV per atom below the crystal. That structure has a formation energy of −2.814 eV per atom and 11.5 Å³ per atom, and is listed with 20 atoms in its primitive cell. On its own mesh of k-points, that structure's gap is 1.4 eV in r²SCAN+U+rVV10 (a full calculation may find another magnetic order, and a gap that differs by about 1 eV).", "The magnetic order is undecided, since the lowest states are too close to rank with confidence.", "The gap depends on the order: in r²SCAN+U+rVV10 and on the same k-points, another state, with opposed spins and no net moment, has a gap that is 0.11 eV wider.", "Occupations of the d shells' natural orbitals, out of 1 for each spin, with U = 1 eV on V: V1, majority 0.98, 0.30, 0.27, 0.23, 0.20 and minority 0.27, 0.23 × 2, 0.17, 0.11; V2, 0.39, 0.35, 0.32, 0.28, 0.19 in both spins.", "The electrons with a U may settle in several states, and this is the lowest that a search found in this cell.", "The band gap is indirect, from a point near k = (0, 0.38, 0.5) to a point near k = (0, 0.6, 0). Both edges of the gap belong to the majority spin. The least direct gap within one spin lies at the zone-boundary point k = (0.5, 0.5, 0). Here k is in the reciprocal axes of the conventional cell."]}, "run_times": {"relaxation_and_ground_state": ["The learned potential PET-OMat, first guess at the structure, which DFT may not use (10 atoms): 12 s on 4 vCPUs (AMD EPYC).", "r²SCAN+U+rVV10 single point, 9 runs (10 atoms): from 7 s (4×4×4 k-mesh, light settings) to 16 s (60 k-points, spin-polarised) on 4 vCPUs (AMD EPYC), summing to 1.8 min.", "r²SCAN+U+rVV10 single point, 11 runs (spin-polarised, light settings): from 8 s (10 atoms, 192 k-points) to 20 s (20 atoms, 96 k-points) on 16 vCPUs (AMD EPYC), summing to 2.5 min.", "r²SCAN+U+rVV10 search for the lowest filling of the orbitals, 3 runs (10 atoms, spin-polarised, light settings): from 17 s (3×3×3 k-mesh) to 51 s (16 k-points) on 4 vCPUs (AMD EPYC), summing to 2.0 min.", "r²SCAN+U+rVV10 relaxation, 10 runs (spin-polarised): from 7 s (10 atoms, 45 k-points, 2 steps) to 1.8 min (40 atoms, 90 k-points, 2 steps) on 16 vCPUs (AMD EPYC), summing to 5.1 min.", "r²SCAN+U+rVV10 single point with band energies, 2 runs (10 atoms, 360 k-points, spin-polarised): 17 s (bands at 41 k-points) and 18 s (bands at 108 k-points) on 16 vCPUs (AMD EPYC).", "Together these used 2.5 vCPU-hours."]}}